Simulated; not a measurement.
{"material": "amorphous SiO₂/largely crystalline HfO₂ with an oxide layer of 75% Ti and 25% Ce", "family": "dipole layers between amorphous silica and largely crystalline hafnia", "design": {"dopant": "Ti", "codopant": "Ce", "share": 25}, "added_cations_1e14_per_cm2": {"Ce": 1.81, "Ti": 5.44}, "method": "Learned potentials made this structure. NEP89 quenched the two films, and PET-MAD relaxed them, and then, with every mass set to 25 u, melted the middle of the stack at 5000 K, held it at 3200 K for 4.5 ps, cooled it to 1400 K in 9 ps and then to 100 K, and relaxed it. r²SCAN at 500 eV (PAW, Γ point, dipole correction) then relaxed it for up to 12 steps, towards 0.12 eV/Å. Atoms tagged 0 stayed where the potentials put them, and those tagged 2 moved as one body. The undoped stacks' and crystalline oxides' values were calculated beforehand in the DFT code, with the same PAW files. A threshold shift is the vacuum step of a blank, which is the same stack with a layer of HfO₂, less this stack's.", "check_against_measurements": "This method missed its check: for six elements, differences between mean shifts were 0.32 V off, where 0.25 was allowed and predicting no change gives 0.44. That supports a large change's direction, and not its size. The other quantities are unchecked. No measured shift was compared for Ce. Measured with Ti alone, in other stacks: about +0.25 V for 1 nm of its oxide (Maeng et al., Applied Physics Letters 96, 082905, 2010).", "limits": "There is no silicon channel, gate metal or fixed charge, and the layer was put at the interface by hand. The potentials have no explicit long-range electrostatics. PET-MAD's energies favour large dipoles more than r²SCAN's do, so it probably exaggerates differences between layers. The slab's free faces can set its gap. The melt's height is fixed by an assumed volume for each oxide, which the added thickness mostly repeats.", "note": "This is one small glass. Its step scatters from glass to glass by 0.6 to 1.2 V, depending on the layer, so only the mean of many is a prediction. A state's shares are as the DFT code divides it among the atoms, and another division would give other shares.", "zero_of_the_shifts": "The blank only adds HfO₂ to HfO₂, which should shift nothing, yet its vacuum step lies 0.26 ± 0.05 V from that of the stack with no layer, for an unknown cause. So the zero of these shifts is unsure by about that much, and those from the blank were mostly more negative than the measured ones.", "threshold_shift_of_all_cells_V": {"mean": -0.278, "standard_error": 0.061, "cells": 122, "mean_from_the_stack_with_no_layer": -0.015}, "r2SCAN": {"vacuum_step_hafnia_less_silica_eV": -1.224, "slab_gap_eV": 1.351, "highest_filled_state_shares": {"O": 0.96, "Si": 0.0, "Hf": 0.04, "Ce": 0.0, "Ti": 0.0}, "lowest_empty_state_shares": {"O": 0.03, "Si": 0.0, "Hf": 0.0, "Ce": 0.96, "Ti": 0.0}, "threshold_shift_V": -0.7, "largest_force_left_eV_per_angstrom": 0.092, "dopants": {"Ce": {"effective_coordination_number": 4.34, "oxygen_bond_angstrom": 2.205, "share_of_its_oxygens_on_Si": 0.3, "share_of_its_oxygens_on_Hf": 0.4}, "Ti": {"effective_coordination_number": 4.66, "oxygen_bond_angstrom": 1.892, "share_of_its_oxygens_on_Si": 0.32, "share_of_its_oxygens_on_Hf": 0.48}}, "Si_O_Si_bridges": 43, "oxygens_on_one_Si": 10, "O_O_bonds": 0}, "structure_from_the_learned_potentials": {"cell_angstrom": [10.5, 10.5, 29.0], "elements": "O O O O O Si O Si O O O O Si O Si O Si O Si O O O O Si O Si Si Si O Si O O O Si O Si Si O Si Si O O Si O O Si O Si O O O O O O O Si Si O O O O Si O O O O O O Si O O Si O O O O Hf O Hf Hf Hf Hf O O O O O O O Hf O O O O O O Hf O Hf Hf O O O O O O Hf O O O O Hf O Hf O O O Hf O Hf O O O O Hf O O O O O Hf Hf Hf O O Hf Hf O O Hf O Hf Hf Hf Ce O O O O O Ti O Ti O O O Ti Ti O O Ce O O O O O Ti Ti", "tags": "111010001010100110011111111010010001111111010010001100111010000001000010112111222221212221211121221211112122112121212222221122122212111112112112111111111111111111111111", "positions_angstrom": [[4.971, 1.108, 10.583], [2.347, 7.756, 9.993], [2.833, 5.822, 11.707], [7.817, 4.798, 8.043], [0.543, 1.967, 12.841], [1.522, 1.25, 6.292], [5.402, 3.393, 7.786], [4.64, 0.647, 6.423], [6.475, 2.118, 12.857], [2.52, 8.545, 5.472], [4.188, 4.672, 9.8], [1.077, 5.396, 6.773], [4.856, 10.469, 9.424], [9.558, 6.74, 8.004], [8.636, 4.002, 6.887], [9.245, 1.022, 9.076], [2.444, 7.408, 11.589], [3.071, 0.876, 6.178], [10.462, 2.067, 8.646], [3.344, 8.444, 12.456], [1.035, 7.505, 12.447], [7.485, 6.893, 9.546], [4.233, 0.899, 13.126], [9.163, 4.816, 11.754], [0.148, 0.05, 11.007], [0.349, 6.458, 13.492], [5.38, 1.718, 13.968], [1.106, 8.886, 6.19], [8.035, 5.833, 12.289], [4.436, 5.568, 5.791], [0.708, 10.421, 5.729], [0.573, 2.514, 10.11], [4.964, 9.688, 5.79], [10.241, 6.297, 6.585], [1.336, 2.779, 5.687], [8.065, 2.006, 12.664], [4.039, 4.789, 11.398], [8.646, 3.315, 11.936], [3.898, 1.638, 11.666], [9.125, 0.114, 10.429], [10.448, 10.012, 14.594], [9.422, 5.119, 10.178], [2.011, 4.146, 6.319], [6.574, 8.01, 11.775], [1.316, 8.785, 7.816], [4.153, 4.334, 8.271], [2.445, 1.066, 11.364], [5.995, 3.208, 6.262], [0.04, 7.7, 5.807], [4.352, 5.691, 7.412], [10.468, 5.121, 12.645], [9.593, 7.236, 14.146], [7.597, 3.036, 6.156], [9.241, 5.176, 5.917], [3.281, 10.059, 9.448], [0.897, 1.462, 11.348], [7.094, 8.31, 10.27], [9.753, 3.099, 7.628], [8.474, 9.179, 10.163], [5.626, 4.54, 5.397], [3.855, 8.33, 7.711], [4.02, 8.399, 6.081], [4.667, 7.1, 5.345], [5.421, 1.825, 5.658], [1.115, 1.322, 7.837], [5.918, 9.254, 9.598], [2.792, 3.655, 7.672], [5.012, 0.698, 8.008], [2.661, 8.774, 8.733], [3.067, 4.83, 5.277], [3.8, 3.239, 11.823], [8.626, 5.834, 8.973], [2.268, 8.414, 16.292], [0.925, 3.055, 18.46], [2.213, 2.213, 23.722], [2.113, 0.83, 15.429], [2.288, 9.301, 18.056], [3.824, 7.964, 18.416], [7.462, 8.61, 23.295], [2.211, 6.024, 22.2], [0.462, 8.612, 23.297], [0.462, 3.36, 23.297], [7.462, 7.137, 21.907], [9.112, 0.515, 19.902], [0.461, 9.862, 21.712], [5.906, 3.441, 19.356], [0.463, 1.889, 21.907], [5.713, 7.465, 23.721], [0.463, 4.612, 21.714], [3.451, 6.686, 16.651], [9.21, 9.904, 23.668], [5.987, 0.938, 15.24], [2.227, 5.489, 20.035], [0.697, 8.359, 18.839], [9.211, 2.213, 23.721], [9.503, 1.751, 16.528], [3.963, 8.61, 23.298], [7.461, 1.888, 21.907], [5.164, 1.746, 18.431], [5.711, 6.024, 22.199], [7.496, 5.929, 18.072], [9.161, 7.902, 16.657], [5.752, 5.961, 20.105], [1.283, 3.128, 15.781], [2.212, 7.464, 23.723], [7.773, 8.216, 19.315], [5.711, 0.775, 22.196], [9.212, 7.463, 23.722], [5.708, 0.63, 20.054], [7.935, 10.12, 15.863], [3.96, 4.61, 21.716], [5.886, 7.367, 18.456], [7.461, 9.861, 21.711], [9.525, 7.405, 18.565], [3.96, 9.86, 21.714], [6.941, 3.367, 16.15], [2.209, 9.905, 23.671], [2.211, 0.775, 22.197], [0.462, 7.138, 21.908], [9.212, 0.776, 22.196], [5.712, 2.214, 23.722], [5.711, 4.656, 23.673], [4.569, 9.206, 15.023], [9.293, 5.927, 20.095], [7.462, 3.36, 23.297], [3.962, 1.888, 21.908], [10.29, 5.64, 17.797], [3.962, 7.137, 21.911], [7.46, 4.611, 21.714], [2.209, 4.655, 23.674], [7.497, 4.608, 19.609], [9.212, 6.024, 22.198], [7.339, 10.176, 19.432], [9.106, 3.394, 19.407], [6.168, 9.404, 17.814], [2.401, 2.059, 17.266], [4.042, 4.627, 19.531], [9.211, 4.654, 23.67], [3.63, 0.452, 17.883], [9.884, 1.696, 18.482], [5.712, 9.906, 23.67], [0.436, 4.696, 19.493], [0.222, 1.547, 14.761], [3.962, 3.36, 23.298], [2.697, 9.562, 14.221], [8.271, 0.789, 11.631], [5.76, 7.343, 16.463], [3.432, 2.765, 19.139], [1.311, 6.026, 14.751], [5.346, 5.452, 12.055], [7.629, 1.691, 16.06], [3.994, 5.5, 15.197], [6.204, 9.118, 15.839], [8.646, 1.794, 14.177], [1.062, 0.572, 18.06], [4.676, 3.119, 14.298], [6.531, 6.528, 12.885], [5.1, 4.18, 15.632], [2.178, 5.33, 17.295], [7.264, 8.104, 14.571], [8.006, 5.906, 15.807], [4.311, 2.849, 16.819], [4.716, 5.546, 17.855], [7.279, 1.31, 17.957], [6.451, 5.423, 14.521], [9.569, 4.63, 15.454], [0.788, 4.884, 16.114], [9.059, 8.868, 15.069]]}, "structure_after_r2SCAN": {"cell_angstrom": [10.5, 10.5, 29.0], "elements": "O O O O O Si O Si O O O O Si O Si O Si O Si O O O O Si O Si Si Si O Si O O O Si O Si Si O Si Si O O Si O O Si O Si O O O O O O O Si Si O O O O Si O O O O O O Si O O Si O O O O Hf O Hf Hf Hf Hf O O O O O O O Hf O O O O O O Hf O Hf Hf O O O O O O Hf O O O O Hf O Hf O O O Hf O Hf O O O O Hf O O O O O Hf Hf Hf O O Hf Hf O O Hf O Hf Hf Hf Ce O O O O O Ti O Ti O O O Ti Ti O O Ce O O O O O Ti Ti", "tags": "111010001010100110011111111010010001111111010010001100111010000001000010112111222221212221211121221211112122112121212222221122122212111112112112111111111111111111111111", "positions_angstrom": [[5.008, 1.11, 10.57], [2.372, 7.74, 9.974], [2.923, 5.86, 11.728], [7.817, 4.798, 8.043], [0.609, 2.01, 12.788], [1.522, 1.25, 6.292], [5.402, 3.393, 7.786], [4.64, 0.647, 6.423], [6.565, 2.17, 12.794], [2.52, 8.545, 5.472], [4.218, 4.708, 9.79], [1.077, 5.396, 6.773], [4.869, 10.465, 9.419], [9.558, 6.74, 8.004], [8.636, 4.002, 6.887], [9.254, 1.03, 9.086], [2.542, 7.44, 11.566], [3.071, 0.876, 6.178], [10.462, 2.067, 8.646], [3.478, 8.49, 12.37], [1.156, 7.587, 12.445], [7.496, 6.901, 9.547], [4.314, 1.002, 13.122], [9.244, 4.873, 11.736], [0.223, 0.055, 10.967], [0.468, 6.508, 13.452], [5.473, 1.839, 13.929], [1.106, 8.886, 6.19], [8.136, 5.899, 12.301], [4.436, 5.568, 5.791], [0.708, 10.421, 5.729], [0.614, 2.526, 10.087], [4.964, 9.688, 5.79], [10.241, 6.297, 6.585], [1.336, 2.779, 5.687], [8.156, 2.064, 12.628], [4.111, 4.82, 11.388], [8.732, 3.37, 11.898], [3.953, 1.676, 11.648], [9.182, 0.114, 10.432], [10.56, 10.091, 14.489], [9.466, 5.148, 10.155], [2.011, 4.146, 6.319], [6.606, 8.058, 11.754], [1.316, 8.785, 7.816], [4.153, 4.334, 8.271], [2.506, 1.068, 11.376], [5.995, 3.208, 6.262], [0.04, 7.7, 5.807], [4.352, 5.691, 7.412], [10.577, 5.19, 12.58], [9.711, 7.262, 14.124], [7.597, 3.036, 6.156], [9.241, 5.176, 5.917], [3.294, 10.051, 9.457], [0.959, 1.476, 11.31], [7.123, 8.331, 10.246], [9.753, 3.099, 7.628], [8.513, 9.186, 10.173], [5.626, 4.54, 5.397], [3.855, 8.33, 7.711], [4.02, 8.399, 6.081], [4.667, 7.1, 5.345], [5.421, 1.825, 5.658], [1.115, 1.322, 7.837], [5.948, 9.262, 9.567], [2.792, 3.655, 7.672], [5.012, 0.698, 8.008], [2.661, 8.774, 8.733], [3.067, 4.83, 5.277], [3.839, 3.272, 11.792], [8.626, 5.834, 8.973], [2.408, 8.517, 16.153], [1.074, 3.207, 18.361], [2.378, 2.382, 23.59], [2.227, 0.864, 15.338], [2.449, 9.436, 17.906], [3.957, 8.08, 18.286], [7.627, 8.779, 23.163], [2.376, 6.193, 22.068], [0.627, 8.78, 23.166], [0.628, 3.529, 23.165], [7.628, 7.306, 21.775], [9.265, 0.67, 19.803], [0.626, 10.031, 21.581], [6.069, 3.583, 19.225], [0.628, 2.058, 21.776], [5.878, 7.634, 23.589], [0.628, 4.781, 21.583], [3.577, 6.783, 16.547], [9.375, 10.073, 23.537], [6.086, 1.084, 15.211], [2.392, 5.638, 19.901], [0.842, 8.498, 18.682], [9.376, 2.382, 23.589], [9.644, 1.838, 16.454], [4.128, 8.779, 23.166], [7.626, 2.057, 21.775], [5.333, 1.873, 18.312], [5.876, 6.193, 22.067], [7.649, 6.069, 17.94], [9.227, 8.042, 16.553], [5.902, 6.118, 19.967], [1.453, 3.176, 15.692], [2.377, 7.633, 23.592], [7.93, 8.359, 19.198], [5.876, 0.944, 22.065], [9.377, 7.632, 23.591], [5.869, 0.777, 19.931], [8.042, 10.24, 15.718], [4.125, 4.779, 21.584], [6.035, 7.512, 18.322], [7.626, 10.03, 21.58], [9.667, 7.553, 18.44], [4.125, 10.029, 21.582], [7.086, 3.498, 16.08], [2.374, 10.074, 23.54], [2.376, 0.944, 22.066], [0.627, 7.307, 21.776], [9.377, 0.944, 22.064], [5.877, 2.383, 23.59], [5.876, 4.825, 23.542], [4.691, 9.351, 14.911], [9.457, 6.087, 19.958], [7.627, 3.529, 23.166], [4.127, 2.057, 21.776], [10.434, 5.789, 17.641], [4.127, 7.306, 21.779], [7.625, 4.78, 21.582], [2.374, 4.824, 23.542], [7.647, 4.762, 19.489], [9.377, 6.194, 22.067], [7.503, 10.312, 19.341], [9.254, 3.559, 19.272], [6.307, 9.535, 17.701], [2.557, 2.197, 17.213], [4.207, 4.765, 19.417], [9.376, 4.822, 23.539], [3.785, 0.579, 17.781], [10.039, 1.846, 18.398], [5.877, 10.075, 23.539], [0.6, 4.863, 19.366], [0.334, 1.62, 14.713], [4.127, 3.529, 23.167], [2.8, 9.655, 14.114], [8.377, 0.806, 11.654], [5.881, 7.48, 16.337], [3.593, 2.903, 19.025], [1.456, 6.075, 14.681], [5.442, 5.458, 12.023], [7.767, 1.816, 15.978], [4.14, 5.646, 15.073], [6.316, 9.239, 15.726], [8.75, 1.899, 14.139], [1.22, 0.718, 17.99], [4.824, 3.273, 14.216], [6.597, 6.579, 12.848], [5.238, 4.322, 15.574], [2.341, 5.389, 17.199], [7.391, 8.199, 14.446], [8.211, 5.988, 15.713], [4.447, 2.974, 16.71], [4.879, 5.657, 17.709], [7.439, 1.425, 17.855], [6.58, 5.534, 14.502], [9.726, 4.634, 15.372], [0.937, 4.936, 16.041], [9.143, 8.972, 14.947]]}, "run_times": ["melt and quench of 2 cells with the learned potential PET-MAD, 64 runs (168 atoms): 2,931 to 5,860 s each on 4 vCPUs (AMD EPYC).", "r²SCAN relaxation, 128 runs (168 atoms): 215 to 11,271 s each on 16 vCPUs (AMD EPYC, Intel Xeon).", "HSE06 single point, 4 runs (168 atoms): 455 to 694 s each on 16 vCPUs (AMD EPYC)."]}